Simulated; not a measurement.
{"formula": "Ca2PtSnO6", "space_group": "P2_1/c", "property": "point defect", "of": {"defect": "Ca on Pt's site"}, "method": {"name": "r²SCAN supercell at one k-point, searched from several starting structures in PBEsol, corrected for its size, and set against HSE06's band edges", "program": "VASP 6.6.1, with our DFT code for the band edges and the permittivity, and pydefect 0.10.1 for the correction", "known_error": "This sort of defect wasn't checked systematically, but donors' levels deeper than 0.1 eV were 0.4 eV from measured ones on average, and anion vacancies' 0.6 eV, and localised holes were up to 0.8 eV too deep; formation energies were 0.5 eV off for Schottky and Frenkel pairs, nearly all in halides, and a like calculation of neutral oxygen vacancies was 0.8 eV off."}, "notes": ["Charges from 0 to −2 were calculated, in a supercell of 80 atoms whose images lie 10.9 Å apart. There, at one mean-value k-point, away from Γ, VASP relaxed ten defect structures with PBEsol, and then, with r²SCAN, the best at each charge that the defect held. A relaxation stops, often at its first step in the second functional, once it is predicted to gain under 4 meV more in the first or 8 meV in the second, and that gain is counted. One that runs out of steps may have up to 50 meV left. The size correction (after Kumagai and Oba) uses a static permittivity of 12.8 to 15.7 by axis.", "Only the nearest neighbours are listed, so longer bonds may be left out. In such a compound of Pt, HSE06's gap may be too wide as well as too narrow, and the levels' depths err with it. The edges' error also passes into the formation energies of charged states, and of those with a shallow or localised carrier.", "The remaining notes are on the crystal's structure and ground state.", "In our tests on compounds of Rh, Ir, Pd, Pt or Au with oxygen or a halogen, the gap in r²SCAN was typically 30 to 50% narrower than HSE06's, which may itself be too wide."], "caution": "Some of these results are doubtful; see the notes after them.", "structure": {"cell": {"a": 5.456, "b": 5.64, "c": 9.451, "beta": 124.56}, "sites": [["Ca", "4e", 0.2319, 0.0589, 0.7487], ["Pt", "2a", 0, 0, 0], ["Sn", "2d", 0.5, 0, 0.5], ["O", "4e", 0.1398, 0.2014, 0.4462], ["O", "4e", 0.245, 0.6999, 0.4441], ["O", "4e", 0.3537, 0.0382, 0.2471]], "relaxed_in": "r²SCAN", "starting_structure": "a calculated one from the Alexandria database"}, "values": {"host_band_gap_eV": 2.76, "stable_charges": [0, -1, -2], "further_charges_may_be_stable": true, "transition_levels": [{"charges": "0/-1", "above_valence_band_eV": null, "below_conduction_band_eV": null}, {"charges": "-1/-2", "above_valence_band_eV": 0.68, "below_conduction_band_eV": 2.07, "kind": "hole localised at the defect"}], "formation_energy_with_fermi_level_at_valence_band_top_eV": {"0": null, "-1": 3.68, "-2": 4.36}, "formation_energy_with_fermi_level_in_mid_gap_eV": 1.6, "growth_for_these_energies": {"favours_the_defect": "most", "chemical_potentials_from_elements_at_0_K_eV": {"Ca": -5.52, "Pt": -0.14}, "in_equilibrium_with": ["the phases into which the crystal would decompose, in its place", "O₂ gas at 1000 K and 1 bar", "solid CaPtO₃ from the Materials Project", "solid CaSnO₃ from the Materials Project", "solid Ca₂SnO₄ from the Materials Project"]}, "opposite_growth": {"chemical_potentials_from_elements_at_0_K_eV": {"Ca": -5.59, "Pt": -0.07}, "in_equilibrium_with": ["the phases into which the crystal would decompose, in its place", "solid CaPtO₃ from the Materials Project", "solid CaPt₃O₆ (structure by analogy)"], "adds_to_formation_energy_eV": 0.14}, "unpaired_electrons": {"-1": 1, "-2": 0}}, "ground_state": {"method": "r²SCAN", "program": "our DFT code", "energy_above_hull_meV_per_atom": 37, "magnetic_order": "none"}, "notes_on_the_results": {"notes": ["Aligned by the mean electrostatic potential, HSE06's valence-band top lies 0.91 eV below r²SCAN's, and its conduction-band bottom 0.26 eV above r²SCAN's, whose gap is 1.59 eV with the supercell's settings. These values leave out spin–orbit coupling, which narrows the ground state's gap by 0.09 eV. Unless it is said below, a deep level stays put while those edges move, so its depth changes by that edge's shift.", "The level (0/−1) isn't given: a further hole may well be held like the one before it, but this method can't show how deeply. At the level (−1/−2) the hole is localised on a single Pt (one with 6 O neighbours). Its energy is taken from the orbital that it empties, in the distorted cell with that orbital filled, since r²SCAN would spread it out, and moves with the valence-band top from r²SCAN to HSE06. In our tests holes that spread this far over their neighbours came out 0.2 to 0.3 eV too deep in a cell of the usual size. It isn't known whether the defect can turn positive.", "At a charge of −2, it has 6 O at 2.20 Å, where Pt had 6 O at 2.03 Å. At a charge of −1 the defect has the localised hole. 45% of its orbital is on one Pt, with 36% in all on four O nearby. The Pt's 6 bonds to O, of 2.03 Å, shorten by between 0.00 and 0.05 Å. Farther out, one O at 3.92 Å moves most, by 0.10 Å inwards.", "These energies put the crystal 37 meV per atom above its competing phases of other formulas, so it is taken as level with them, which narrows the chemical potentials' range or fixes them.", "The following capture's numbers are only for information, and aren't settled, since the carrier is loosely trapped, and in GaN such a one's emission came out 0.8 eV too low. At a charge of −1 the defect can capture an electron from the conduction-band bottom, which frees 2.07 eV. The atoms then move, by 1.2 amu^½ Å in mass-weighted distance, and give 0.48 eV to phonons, so the emission peaks at 1.59 eV. Of that relaxation, 0.19 eV is the correction for the cell's size, mostly for the ions' polarisation beyond it. The motion and its forces are only those within the cell. By the forces that set off that motion, the phonons' mean energy is 72 meV, and so the Huang–Rhys factor is 6.7. That makes the band 0.44 eV wide at half its height in the cold, and 0.47 eV at 300 K. The two states' parabolas cross 1.3 eV up, which is the classical barrier to capture without light. Any error in HSE06's gap passes into these energies.", "These numbers aren't settled, and are only for information. With the Fermi level at the valence-band top, the formation energy came out at 3.55 eV or less at a charge of 0. A bound isn't a run's energy, but that of the next charge with a weakly bound carrier added.", "O₂ is taken as no richer than at 1000 K and 1 bar, and all else is at 0 K. With the Fermi level less than 0.58 eV below the conduction-band bottom its energy is below zero, so it would form until it had pushed the Fermi level back."]}, "run_times": {"this_property": ["Our DFT code, r²SCAN single point (20 atoms, 36 k-points): 11 s on 4 vCPUs (AMD EPYC).", "Our DFT code, HSE06 single point with band energies (20 atoms, 40 k-points, bands at 2 k-points): 87 s on 16 vCPUs (AMD EPYC).", "Our DFT code, r²SCAN single point with band energies (20 atoms, 72 k-points, bands at 4 k-points): 14 s on 4 vCPUs (AMD EPYC).", "Our DFT code, r²SCAN DFPT Γ-point phonons, permittivity and Born charges with their ground state (20 atoms, 72 k-points, further k-points of its own for the field's response): 91 s on 16 vCPUs (AMD EPYC).", "pydefect, finite-size charge corrections, 12 runs: 2 to 4 s each on 4 vCPUs (AMD EPYC), summing to 28 s.", "Its runs, timed or not, include those on the perfect crystal, and any on an element, but not those behind its hull of competing phases."]}}